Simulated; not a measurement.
{"step": "Al(C2H5)3* → Al(C2H5)2* + C2H5*", "covered_by": "PF3*, 2 in the cell, or 2.1 a nm²", "face": "NiAl(110)", "about": "Part of a network of reactions for the thermal atomic layer deposition of NiAl on itself. The slab was cut from the crystal at rev-vdW-DF2's lattice (a = 2.881 Å), and is 6.2 Å thick, with its lowest 50% of atoms held and Al and Ni outermost. In rev-vdW-DF2 it had the lowest surface energy of 8 endings of 5 low-index faces that aren't polar, each in its smallest cell, at chemical potentials midway between those of the film's equilibria with its two neighbouring solids. In rev-vdW-DF2's tests of this slab with Cl, CO and an adatom, a finer k-mesh than the energies' moved an energy of adsorption by up to 0.02 eV (1.2%), a wider cell (where the site was the same) by 0.01 eV (1.1%), and more held layers by 0.04 eV (2.9%), where the percentages are of those energies' mean size.", "method": "Plane-wave PAW DFT in our DFT code. rev-vdW-DF2 made the structures and vibrations, from starts that learned potentials proposed, and r²SCAN+rVV10, optB88-vdW and RPBE are single points on those structures. optB88-vdW is close kin to rev-vdW-DF2, so their agreement shows little. RPBE has no dispersion, so it binds large fragments too weakly, to the slab and to each other. A star marks what is adsorbed. Energies are electronic, with no zero-point energy unless they say so. PET-MAD ran with D3 dispersion. The slab is Al32Ni32, with its lowest 32 atoms held, in a cell of 0.94 nm² by 25 Å, with a dipole correction. Its k-mesh is 2×2 shifted for structures and 3×3 for energies, which are extrapolated from a Gaussian smearing of 0.2 eV. Each energy had a search for lower electronic states. rev-vdW-DF2's also tested for a magnet, and the other methods have spin only where it found one. In a bond or a structure the slab's atoms are marked (s) and the layer's (l), and z is from the slab's highest atom under the layer alone. Atoms count as bonded within 1.22 times the sum of their covalent radii plus 0.1 Å, and hollows of different stacking aren't told apart. Wavenumbers are with the slab held still, so by the reduced mass the stretch of a bond to one of its atoms is too low, by up to about half where that atom is much the lighter. The layer is held still too, so the stretch of a heavy atom's bond to one of its light atoms can be several times too low. The layer's copies are spectators, and whatever the equation names is added to them. Every structure has that same count, which stay whole on the slab but are arranged anew, and its energy is taken against the layer alone, as its own search arranged it, which needn't be the lowest way. What is added can squeeze the spectators into the rest of a small cell, which can cost more than on a wide face at this coverage. Only a metal atom that is added, bare or in a complex, may bond to spectators, and not if one of its ligands is their like. Any other bond to one counts as another species, and so as another step. Whether such a layer would form, or last at a process's temperature, isn't tested here. Each reactant and product is at its lowest found, in a cell of its own with the whole layer. But Al(C2H5)3* was sought by landing the free molecule, so a lower form may lie behind a barrier. A path may pass through such a form, and the values still count from the given one.", "the_layer_alone_in_rev-vdW-DF2": {"copies_by_their_bonds": {"P to 1 Ni": 2}}, "search": "The learned potential PET-MAD began 18 scans and 40 guesses with the bonds half made, tried tops in 64 further arrangements of the spectators, and refined the lowest. DFT tried 3 of its lowest paths, and a lower one may exist. Moves between sites, of the spectators too, are taken to be faster than the step.", "known_errors": ["Against 15 barriers of small molecules on Ru, Rh, Ir and NiAl, derived from measurements (three are those of functionals that match molecular beams, one of them RPBE), the mean absolute error was 0.41 eV (46% of the mean size) in rev-vdW-DF2, 0.50 (55%) in r²SCAN+rVV10, 0.35 (39%) in optB88-vdW and 0.16 (18%) in RPBE. On average rev-vdW-DF2 put the 7 from the gas 0.56 eV (77%) too low, the 5 splittings on the surface 0.29 eV (31%) too low and the 3 recombinations 0.28 eV (22%) too high. In rev-vdW-DF2, 29 differences between them of over 0.2 eV (0.87 on average) were 58% off, and 86% had the right sign. So rev-vdW-DF2 missed our pass mark (0.2 eV and 25%, with differences under 50% off and 85% right in sign). RPBE met it. Trends between faces are barely tested. No measured case had a halogen, a precursor or a large ligand, or was on Mo or a silicide.", "In all 26 whole reactions that were checked against tabulated enthalpies (of metal halides, carbonyls and RuO₄), all four methods put the way from the gaseous precursor to the film too far uphill, by a mean 1.6 to 1.9 eV a molecule (47% to 57% of the mean size). Their spread doesn't show this error, and how it's shared among the steps is unknown.", "That check is of clean faces. Among spectators only two values were checked, water's binding among O on Ru and CO's barrier to burning among O on Rh (with 0.44 of a layer, against the measured 0.5), and the mean absolute error was 0.18 eV (20% of the mean size) in rev-vdW-DF2, 0.33 (37%) in r²SCAN+rVV10, 0.18 (21%) in optB88-vdW and 0.27 (30%) in RPBE. These are too few for a pass.", "A lower arrangement may exist. A fragment that is no step's reactant has seldom had such a start.", "Of 161 random states and tops on covered faces, a search twice as long from another seed found one lower by over 0.1 eV for 29 (18%), by 1.12 eV at most, and only a higher one for 25. It found one for 1 of the 2 that had none.", "In 14 random cases with no spin in the narrower cells, VASP's r²SCAN+rVV10 gave the saddles' heights over their two ends within 0.008 eV of this program's on average (1.0% of their mean size), and 0.04 eV at worst."], "outcome": "The top is a saddle that was converged on DFT's forces, with a negative curvature along its mode. DFT relaxations from its two sides gave the structures before and after it. Those could stop at 0.05 eV/Å, so either may be a shelf and no true minimum.", "top_above_the_reactants_eV": {"covered": {"rev-vdW-DF2": 0.06, "r²SCAN+rVV10": 0.04, "optB88-vdW": 0.07, "RPBE": 0.08, "range": "0.04 eV, of values near zero (0.03 eV without RPBE)"}, "clean": {"r²SCAN+rVV10": 0.19, "optB88-vdW": 0.27, "RPBE": 0.26}}, "top_above_the_free_molecule_eV": {"covered": {"rev-vdW-DF2": -1.05, "r²SCAN+rVV10": -1.25, "optB88-vdW": -1.19, "RPBE": 0.8, "range": "2.05 eV, 191% of their mean size (0.20 eV without RPBE)", "signs": "differ, but only by RPBE's"}, "clean": {"r²SCAN+rVV10": -1.18, "RPBE": 0.42}}, "rise_of_the_top_from_the_clean_face_eV": {"optB88-vdW": -0.21, "RPBE": 0.38, "signs": "differ, but only by RPBE's"}, "entrance": "PET-MAD pressed the molecule through the layer onto the slab and lifted it off in several ways, and DFT relaxed only the highest point of the lowest one or two, with the height of its centre held and springs that keep its bonds from stretching far, which can raise it. A point whose layer then moved by over 0.8 Å is passed over, so the easiest way in may be lower. It lay 3.6 Å from the slab, and at -0.35 eV against the free molecule in rev-vdW-DF2. So no clear barrier over the gas was seen, but the potential may hide one further in.", "rates": {"about": "By transition-state theory, at kT/h over the highest in free energy of the top and the two sides, with no tunnelling, diffusion or count of equivalent paths. Where two fragments meet, a constant is per site, and is to be multiplied by both coverages. The adsorbate's atoms vibrate harmonically on a rigid slab, with imaginary modes and those under 50 cm⁻¹ raised to that, which understates the entropy of what is loosely bound. They leave out the layer's own vibrations and the entropy of its arrangements. The products apart have no energy here, so no rise to them is counted.", "°C": [200, 300, 400], "forward": {"rev-vdW-DF2_zero_point_change_to_the_top_eV": -0.03, "rev-vdW-DF2_prefactor_over_the_top_at_300_°C_per_s": "5.5e+12", "log10_rate_constant_per_s": {"rev-vdW-DF2": [12.4, 12.5, 12.6], "r²SCAN+rVV10": [12.6, 12.7, 12.7], "optB88-vdW": [12.3, 12.4, 12.5], "RPBE": [12.2, 12.3, 12.4], "range": [0.4, 0.4, 0.3], "range_without_RPBE": [0.3, 0.3, 0.2]}}, "from_the_gas": {"about": "Of an ideal gas that is trapped at every collision, and then either leaves or takes this step, on 15 sites a nm². It assumes a free way to where the path begins, which may be a ready hole in the layer, so the real chance may be orders of magnitude lower.", "collisions_per_site_and_s_at_10_Pa": [7600.0, 6900.0, 6300.0], "log10_chance_per_collision_if_the_way_in_is_free": {"rev-vdW-DF2": [0.0, 0.0, 0.0], "r²SCAN+rVV10": [0.0, 0.0, 0.0], "optB88-vdW": [0.0, 0.0, 0.0], "RPBE": [-15.3, -13.7, -12.5], "range": [15.3, 13.7, 12.5], "range_without_RPBE": [0.0, 0.0, 0.0]}}}, "in_rev-vdW-DF2": {"apart": {"Al(C2H5)3*": "Al to 1 Al and 1 Ni; C to 1 Al"}, "along_the_path": {"before": {"eV_against_the_top_on_the_structures_mesh": -0.07, "parting_Al1–C16_Å": 2.32, "bonded": "Al to 1 Al and 1 Ni; C to 1 Al"}, "top": {"eV_against_the_top_on_the_structures_mesh": 0.0, "parting_Al1–C16_Å": 2.81, "bonded": "Al to 1 Al and 1 Ni; C to 1 Al"}, "after": {"eV_against_the_top_on_the_structures_mesh": -0.03, "parting_Al1–C16_Å": 3.14, "bonded": "Al to 2 Al and 1 Ni; C to 1 Al and 1 Ni"}}, "at_the_top": {"bonds_to_the_slab_Å": {"Al1–Ni(s)": [2.42], "Al1–Al(s)": [2.93], "C16–Al(s)": [2.1]}, "own_bonds_Å": {"Al1–C2": 1.99, "C2–C5": 1.53, "Al1–C9": 1.98, "C9–C12": 1.53, "C16–C19": 1.53}, "bader_charge_e": -0.03, "bader_charges_e": {"Al1": 2.02, "C2": -0.64, "C5": 0.03, "C9": -0.65, "C12": 0.03, "C16": -0.63, "C19": 0.02}, "work_function_eV": {"the_layer_alone": 5.13, "with_it": 4.79}, "wavenumbers_cm-1": "21i 50 70 71 82 85 100 121 137 156 162 185 193 206 214 231 267 316 368 530 535 580 607 619 864 886 889 923 928 934 970 976 982 1144 1156 1161 1178 1203 1210 1346 1352 1355 1359 1387 1389 1417 1425 1431 1445 1445 1450 2650 2825 2880 2904 2910 2921 2934 2945 2957 2967 2975 2978 2993 3001 3010", "to_the_nearest_spectators_Å": ["H10–P(l) 3.00", "Al1–F(l) 3.68"], "structure_Å": "Al1 0.00 0.00 2.10; C2 0.86 1.37 3.27; H3 1.15 0.84 4.20; H4 1.78 1.77 2.82; C5 -0.12 2.50 3.61; H6 -0.42 3.07 2.70; H7 -1.05 2.14 4.07; H8 0.33 3.24 4.29; C9 -1.16 -1.26 3.09; H10 -1.05 -2.26 2.64; H11 -2.21 -0.99 2.89; C12 -0.92 -1.33 4.61; H13 0.11 -1.62 4.85; H14 -1.10 -0.36 5.08; H15 -1.59 -2.06 5.09; C16 2.08 -1.89 2.00; H17 1.95 -1.00 2.65; H18 3.18 -1.82 1.79; C19 1.85 -3.17 2.81; H20 2.16 -4.06 2.24; H21 2.42 -3.15 3.76; H22 0.79 -3.32 3.06; Al(s) 1.16 -1.81 0.11; Ni(s) 0.26 0.55 -0.24; P(l) -3.27 -4.20 2.10; F(l) -3.36 1.30 2.85"}}, "notes": ["In RPBE the reactant lies above the free molecule at this structure, so barriers and rates from that state mean little there."], "run_times": ["a search for a fragment's layers with the learned potential PET-MAD (96 atoms): 1,125 s on 16 vCPUs (AMD EPYC).", "anneals by molecular dynamics, and relaxations with a learned potential, and not DFT (72 atoms): 97 s on one shared H100.", "relaxations with a learned potential, and not DFT (72 atoms): 1 s on one shared H100.", "rev-vdW-DF2 relaxation of a slab in our DFT code, 4 runs (72 atoms): 40 to 88 s each on 16 vCPUs (AMD EPYC).", "rev-vdW-DF2 single point on a slab in our DFT code, with a search for lower electronic states, 4 runs (72 to 94 atoms): 29 to 520 s each on 16 vCPUs (AMD EPYC, Intel Xeon).", "a search for a fragment's poses with the learned potential PET-MAD (86 atoms): 946 s on 16 vCPUs (AMD EPYC).", "a search for a step's saddles with the learned potential PET-MAD, 2 runs (86 to 94 atoms): 812 to 932 s each on 16 vCPUs (AMD EPYC).", "a search for a fragment's poses among spectators with the learned potential PET-MAD (94 atoms): 930 s on 16 vCPUs (Intel Xeon).", "rev-vdW-DF2 search for a saddle and its ends in our DFT code, with the learned potential PET-MAD choosing the steps (94 atoms): 410 s on 16 vCPUs (AMD EPYC).", "r²SCAN+rVV10 single point on a slab in our DFT code, with a search for lower electronic states, 2 runs (72 to 94 atoms): 84 to 100 s each on 16 vCPUs (AMD EPYC).", "optB88-vdW single point on a slab in our DFT code, with a search for lower electronic states, 2 runs (72 to 94 atoms): 46 to 84 s each on 16 vCPUs (AMD EPYC, Intel Xeon).", "RPBE single point on a slab in our DFT code, with a search for lower electronic states, 2 runs (72 to 94 atoms): 60 to 82 s each on 16 vCPUs (Intel Xeon).", "rev-vdW-DF2 force constants of an adsorbate by finite differences in our DFT code, 4 runs (94 atoms): 376 to 1,011 s each on 16 vCPUs (AMD EPYC, Intel Xeon)."]}